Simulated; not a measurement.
{"formula": "ScInVCl6", "space_group": "P-31c", "property": "electric field gradients and quadrupole couplings", "method": {"name": "r²SCAN+U+rVV10 (U = 1 eV on V)", "program": "dft", "known_error": "In our tests on 74 crystals, none a known magnet or with a U, 83 quadrupole couplings lay typically 10% from the measured ones, but small ones can be far off, and in four salts with nearly degenerate d orbitals Fe's Mössbauer splittings were mostly 1.6 to 3 times too large."}, "notes": ["The gradients are for atoms at rest. Vzz is the tensor's principal value of largest size. A coupling is the size of eQVzz/h, for the isotope's tabulated quadrupole moment Q (Stone, IAEA, INDC(NDS)-0833, 2021).", "Spin–orbit coupling is left out, which can move the gradients at and beside In. In our tests it moved some heavy elements' by next to nothing, and Bi's in Bi₂Se₃ by over half.", "The gradients are those of the magnetic state, whose order, uneven filling of the orbitals or slight distortion can give a site a gradient or an asymmetry that the structure's symmetry forbids. Where it makes a site's atoms differ, the largest is given. An NQR line leaves out the hyperfine field of that order, which would split it.", "The remaining notes are on the crystal's structure and ground state.", "In our tests on five chlorides and bromides, the gap in r²SCAN with a U was up to 1.5 eV too narrow.", "r²SCAN+U+rVV10 can choose the wrong magnetic order, or give one to a crystal that really has none."], "caution": "The crystal's structure or ground state is in some doubt; see the notes after the results.", "values": {"sites": {"Sc": {"Vzz_1e21_V_per_m2": 0.048, "asymmetry": 0.0, "isotope": "45Sc", "quadrupole_coupling_size_MHz": 0.255, "highest_NQR_line_MHz": 0.055}, "In": {"Vzz_1e21_V_per_m2": -2.4, "asymmetry": 0.0, "isotope": "115In", "quadrupole_coupling_size_MHz": 44.8, "highest_NQR_line_MHz": 7.47}, "V": {"Vzz_1e21_V_per_m2": 0.031, "asymmetry": 0.0, "isotope": "51V", "quadrupole_coupling_size_MHz": 0.039, "highest_NQR_line_MHz": 0.008}, "Cl": {"Vzz_1e21_V_per_m2": -6.35, "asymmetry": 0.04, "Vzz_axis": "at 86° to its shortest bond (to Sc)", "isotope": "35Cl", "quadrupole_coupling_size_MHz": 12.5, "highest_NQR_line_MHz": 6.27}}}, "structure": {"cell": {"a": 6.419, "c": 13.891}, "sites": [["Sc", "2c", "1/3", "2/3", 0.25], ["In", "2b", 0, 0, 0], ["V", "2d", "2/3", "1/3", 0.25], ["Cl", "12i", 0.0001, 0.3663, 0.6472]], "relaxed_in": "r²SCAN+U+rVV10 (U = 1 eV on V)", "starting_structure": "a calculated one from the Alexandria database"}, "ground_state": {"method": "r²SCAN+U+rVV10", "program": "dft", "energy_above_hull_meV_per_atom": 21, "magnetic_order": "antiferromagnetic", "kind_of_order_is_decided_in_this_method": false}, "notes_on_the_results": {"notes": ["Among the atoms of Cl, Vzz lies along 6 different directions.", "By Löwdin's projections, Cl's p orbital along the axis of Vzz holds 1.91 electrons, and the two across it 1.79 each on average. These counts move charge from anions to cations, so they compare only between sites with like neighbours, and to about 0.03 electron. In our tests an imbalance of under 0.2 electron followed the gradient poorly.", "The remaining notes are on the crystal's structure and ground state.", "The magnetic order is undecided, since the lowest states are too close to rank with confidence.", "The gap depends on the order: in r²SCAN+U+rVV10 and on the same k-points, another state, with a net moment of 3.0 μB per formula unit, has a gap that is 0.15 eV narrower."]}, "run_times": {"this_property": ["r²SCAN+U+rVV10 single point with electric field gradients (18 atoms, 108 k-points, spin-polarised): 31 s on 16 vCPUs (Intel Xeon).", "r²SCAN+U+rVV10 single point (18 atoms, 108 k-points, spin-polarised): 23 s on 16 vCPUs (AMD EPYC).", "Together these used 14 vCPU-minutes."]}}